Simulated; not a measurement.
{"formula": "Y3NiPt2In3", "space_group": "P-62m", "property": "relaxed structure and formation energy", "method": {"name": "r²SCAN", "program": "dft", "known_error": "On alloys and other crystals with few anions or none in our tests, it missed measured formation enthalpies by 0.05 eV per atom and volumes by 1.5% on average. Its competing phases and elements may have used one too. Put on one zero, their energies agreed within 0.13 meV per atom in nine of ten, but about one magnetic run in fifty ended in another state."}, "notes": ["A learned potential took the relaxation's first steps, and DFT finished it. No distortion of lower symmetry was looked for, except any that an order of spins or orbitals brings, so the crystal may be unstable against one.", "The values with spin–orbit coupling rest on a further run, with no atom moved. All the others leave it out.", "The hull is built from a list of measured and predicted phases of these elements, in the same method. Most of those were relaxed by a learned potential and then loosely by DFT, which in a few left the potential's cell as it was.", "In our tests the cohesive energies of 22 transition metals missed by 0.4 eV per atom on average, and a compound carries its elements' errors in proportion.", "The states at the Fermi level are averaged over about 0.1 eV.", "The formation energy is relative to hcp Y (ferromagnetic in r²SCAN, unlike the real metal; the moments lower that metal by about 40 meV per Y atom), ferromagnetic fcc Ni, fcc Pt and tetragonal In.", "Our list of phases has no other structure of this formula, so none was compared."], "values": {"formation_energy_eV_per_atom": -0.968, "energy_above_hull_meV_per_atom": 0, "cohesive_energy_eV_per_atom": 4.92, "band_gap_eV": 0.0, "states_at_fermi_level_per_eV_per_atom": 0.8, "unenhanced_sommerfeld_coefficient_mJ_per_K2_per_mol_of_atoms": 1.88, "density_g_per_cm3": 9.3, "volume_Å3_per_atom": 21.03, "magnetic_order": "none", "formation_energy_with_spin_orbit_eV_per_atom": -0.962, "band_gap_with_spin_orbit_eV": 0.0, "states_at_fermi_level_with_spin_orbit_per_eV_per_atom": 0.7, "dimensions_of_bonding": 3, "is_polar": false, "nearest_neighbours_Å": {"Ni–In": 2.66, "Pt–In": 2.93, "Y–Pt": 2.97}, "neighbours": {"Y": "4 Pt at 2.97 Å, 1 Ni at 3.13 Å and 6 In (2 at 3.22 and 4 at 3.31 Å)", "Ni": "6 In at 2.66 Å and 3 Y at 3.13 Å", "Pt": "3 In at 2.93 Å and 6 Y at 2.97 Å", "In": "2 Ni at 2.66 Å (90° apart), 2 Pt at 2.93 Å, 6 Y (2 at 3.22 and 4 at 3.31 Å) and 2 In at 3.26 Å"}, "shortest_distances_of_other_pairs_Å": {"Y–Y": 3.76, "Ni–Ni": 3.76, "Pt–Pt": 3.76}, "lowest_mixture_of_other_formulas": [{"formula": "YPtIn", "space_group": "P-62m", "share_of_atoms": 0.667, "formation_energy_eV_per_atom": -1.126, "structure_is_from": "the Materials Project"}, {"formula": "Y3Ni2In4", "space_group": "P-6", "share_of_atoms": 0.167, "formation_energy_eV_per_atom": -0.593, "structure_is_by_analogy": true}, {"formula": "Y2Ni2In", "space_group": "Cmmm", "share_of_atoms": 0.093, "formation_energy_eV_per_atom": -0.537, "structure_is_from": "the Materials Project"}, {"formula": "YNi2In", "space_group": "Pmma", "share_of_atoms": 0.074, "formation_energy_eV_per_atom": -0.466, "structure_is_by_analogy": true}], "energy_above_that_mixture_meV_per_atom": -34}, "structure": {"cell": {"a": 7.625, "c": 3.759}, "sites": [["Y", "3f", 0.4107, 0, 0], ["Ni", "1a", 0, 0, 0], ["Pt", "2d", "1/3", "2/3", 0.5], ["In", "3g", 0.7532, 0, 0.5]], "relaxed_in": "r²SCAN", "before_relaxation": {"source": "a calculated one from the Open Quantum Materials Database", "space_group": "P-62m", "cell": {"a": 7.654, "c": 3.823}, "sites": [["Y", "3f", 0.4102, 0, 0], ["Ni", "1a", 0, 0, 0], ["Pt", "2d", "1/3", "2/3", 0.5], ["In", "3g", 0.7528, 0, 0.5]]}}, "notes_on_the_results": {"notes": ["The relaxed crystal is itself among the listed phases, one from OQMD.", "No lower state came from starting with parallel spins."]}, "run_times": {"relaxation_and_ground_state": ["The learned potential PET-OMat, first guess at the structure, which DFT may not use (9 atoms): 10 s on 4 vCPUs (AMD EPYC).", "r²SCAN single point, 5 runs (9 atoms): from 17 s (225 k-points, light settings) to 30 s (225 k-points, spin-polarised, light settings) on 4 vCPUs, summing to 2.0 min.", "r²SCAN relaxation (9 atoms, 250 k-points, 6 steps): 39 s on 4 vCPUs (AMD EPYC).", "r²SCAN relaxation (9 atoms, 637 k-points, 6 steps): 19 s on 16 vCPUs (AMD EPYC).", "r²SCAN single point with band energies (9 atoms, 275 k-points, bands at 132 k-points): 16 s on 16 vCPUs (AMD EPYC).", "r²SCAN single point with density of states (9 atoms, 128 k-points, 1,024-point k-mesh for the density of states): 35 s on 4 vCPUs (Intel Xeon).", "r²SCAN+SOC single point with density of states (9 atoms, 128 k-points, 1,024-point k-mesh for the density of states): 32 s on 16 vCPUs (Intel Xeon).", "Together these used 32 vCPU-minutes."]}}